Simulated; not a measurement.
{"formula": "RbSbOSe", "space_group": "Cc", "property": "spin–orbit splittings at the band edges", "method": {"name": "r²SCAN with spin–orbit coupling", "program": "dft", "known_error": "In our tests on 11 semiconductors with no atom heavier than tellurium, r²SCAN's split-off energies were typically 5% under the measured ones (in Carrier and Wei, arXiv:cond-mat/0403409), while its gaps are usually too narrow, and its spin splittings have had only one test against measurement (Sakano et al., arXiv:1205.3005)."}, "notes": ["The bands, and so the gap, were made self-consistent with spin–orbit coupling, with no atom moved.", "Coordinates of k are in the reciprocal axes of the conventional cell.", "The remaining notes are on the crystal's structure and ground state.", "The gap in r²SCAN+rVV10 is typically 20 to 30% too narrow, by our tests.", "With spin–orbit coupling a gap in r²SCAN+rVV10 is usually too narrow, so it needn't be nearer the real one than the gap without."], "structure": {"cell": {"a": 7.435, "b": 11.333, "c": 5.871, "beta": 113.4}, "sites": [["Rb", "4a", 0, 0.1314, 0], ["Sb", "4a", 0.0398, 0.4361, 0.7442], ["O", "4a", 0.2148, 0.4969, 0.0907], ["Se", "4a", 0.3119, 0.1159, 0.6549]], "relaxed_in": "r²SCAN+rVV10", "starting_structure": "a calculated one from the Open Quantum Materials Database"}, "values": {"r²SCAN_gap_without_the_coupling_eV": 2.18, "r²SCAN_gap_with_the_coupling_eV": 2.07, "valence_top_at": "near k = (0.56, 0, −0.38)", "conduction_bottom_at": "zone-boundary point k = (0, 1, 0)", "valence_spin_splitting_meV": 140, "conduction_spin_splitting_meV": 0, "conduction_spin_splitting_coefficient_α_eV_Å": 0.21}, "ground_state": {"method": "r²SCAN+rVV10", "program": "dft", "energy_above_hull_meV_per_atom": 39, "magnetic_order": "none"}, "notes_on_the_results": {"notes": ["Without the coupling, neither edge is a threefold level that lies clear of the other bands, so no split-off energy is given.", "Spins at the valence edge: the band's two branches lie 137 meV apart, with their spins along [0 1 0]. The edge is a valley away from the k-points at which time reversal makes them meet, so it has no linear coefficient. Of such points the band comes nearest to the edge at the zone-boundary point k = (0, 1, 0), 146 meV lower, near which its branches part by 2αk, with α of 0.22 eV Å along [0 1 0], 0.06 roughly along [1 0 3], and next to nothing at right angles to both.", "Spins at the conduction edge: the band's two branches lie within 1 meV of each other. Near the zone-boundary point k = (0, 1, 0) they part by 2αk, with a linear coefficient α of 0.21 eV Å roughly along [0 0 1], 0.07 along [0 1 0], and next to nothing at right angles to both. The spins mix Rashba's pattern with Dresselhaus's. Their component along any one axis makes up at most 87% of their squared length, with each direction of k weighted by its splitting squared. Rashba's pattern makes up 16% of the spins' squared length, with the same weights."]}, "run_times": {"this_property": ["r²SCAN single point, 2 runs (8 atoms): 17 s (45 k-points) and 33 s (180 k-points) on 4 vCPUs (Intel Xeon).", "r²SCAN single point with band energies, 3 runs (8 atoms, 45 k-points): from 20 s (bands at 15 k-points) to 43 s (bands at 98 k-points) on 4 vCPUs (Intel Xeon), summing to 89 s.", "r²SCAN+SOC single point with band energies (8 atoms, 45 k-points, with a search for the band edges over many further k-points): 40 s on 16 vCPUs (Intel Xeon).", "Together these used 20 vCPU-minutes."]}}